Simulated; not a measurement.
{"property": "capture of carriers at a defect's level", "host": "monoclinic HfO₂", "formula": "HfO2", "space_group": "P2_1/c", "defect": "a vacancy of O", "symbol": "v_O", "level": "(+1/0)", "lies_on": "site 2 of O's 2 kinds (3 Hf at a mean 2.08 Å in the crystal)", "method": "Every value is calculated by DFT, and not measured, in our plane-wave PAW DFT code. Each is under its method's name: the screened hybrid HSE06; DD-r²SCAN, which is r²SCAN with a share of 1/ε∞ = 0.22 of unscreened exact exchange; the middle-range hybrid HISS; or plain r²SCAN, whose gap is too narrow. The cell has 144 sites, on r²SCAN's lattice, with one mean-value k-point and smooth cutoffs centred on 510 eV (HSE06 and HISS) and 540 eV (DD-r²SCAN and r²SCAN). Each charge's start came from a search of many sites, shapes and spins in r²SCAN and HSE06, on an earlier build. HSE06 relaxed those starts. To find two states that a downhill path joins, one charge's structure is then given the other charge and relaxed. Each method relaxed both states at those spins, and followed each along the line through the minima, with closed shells kept unpolarised. Lower electronic states were searched for at both minima's structures, and not at the other points. The points take a looser SCF tolerance than the default, which moved a test's energy by under 0.2 meV. Where the carrier leaves its orbital on the defect, the difference of the two curves is extended as a straight line. Levels have Kumagai and Oba's correction (Phys. Rev. B 89, 195205), and count from that method's own band edges. The ions beyond the cell are added, as a second vibration that a point charge displaces, to the relaxation energies, Huang–Rhys factors, light, barriers and cross-sections. Cross-sections follow Alkauskas, Yan and Van de Walle (Phys. Rev. B 90, 075202), on each method's anharmonic curves. All take HSE06's electron–phonon coupling with the bands within 26 meV of the edge, uncorrected for the cell's charge, and a point charge's Sommerfeld factor at HSE06's harmonic mean mass. That analysis is by our own code. There is no spin–orbit coupling, dispersion term, vibrational entropy or narrowing of the gap by vibrations.", "lab_check": {"result": "This kind missed most of the marks that were set before it was compared with measurements. Only its levels passed. The figures are HSE06's, mostly for Si, Ge and GaN, and no gate oxide or silicon nitride was checked.", "levels": "Passed in HSE06 and DD-r²SCAN, and missed in the other two. 55 of 57 were found, and missed by 0.13 eV on average (10% of the gap), and by up to 0.67. DD-r²SCAN's missed by 0.13, HISS's by 0.18 and r²SCAN's by 0.28. Differences within a host missed by 0.14 eV, which is 90% of their mean size, though those over 0.2 eV had the right sign in 93% of pairs. The only three in oxides (Ga₂O₃ and ZnO) were all about 0.4 eV too shallow (34 to 71% of their depth). HSE06's gaps of GaN and AlN are 8% too narrow, and the other hybrids' 5 to 16% too wide. Oxides' gaps may be further off.", "relaxation_energies": "Missed. 20 were too large by 0.17 eV on average (53% of the measured mean), as an offset and not a factor, and the other hybrids' were larger still. In GaN about 0.07 eV of that comes from how the measured ones are defined. Changes within a host were good to 28%, and those over 0.1 eV had the right sign in 96% of pairs. Ten phonon energies were 37% too low, largely as they leave out the ions beyond the cell.", "light": "Missed. All 16 energies were too low, by 0.45 eV on average (17%; DD-r²SCAN's missed by 12% and HISS's by 11%) and by up to 1.3 in ZnO, though changes over 0.2 eV within a host all had the right sign. Ten widths in GaN were within 11% on average, but their order was unreliable.", "cross_sections": "Missed badly. 30 of 44 got a value. The 16 that release under three times their relaxation energy were off by a median factor of 10, and by up to 10⁵. The other 14 were off by a median factor of about 6,000, and by up to 10¹⁰ or more, nearly all too low, as were all 7 at attractive centres.", "barriers": "Missed. The cross-sections' own had a value for only 11, which missed by 0.02 eV on average, or as much as their size. Of the 16 classical barriers on the curves, 8 were under 0.1 eV, and the rest were 0.12 to 2.3 eV. So a high barrier or a small cross-section here doesn't show that the real capture is slow."}, "known_error": "A random sample, of 69 levels of 25 defects, was repeated in HSE06 in a cell about twice as large, at one k-point. In gaps over 2 eV the levels moved by 0.3% of the gap on average, the relaxation energies by 1.5% of their mean and the barriers by 5% of theirs. In narrower gaps those were 1.3%, 7% and 27%, the last mostly in a few cases. Cross-sections typically moved under twofold, but at worst by over 10⁵ (in Ge). By the later, fuller set of those repeats, about one in nine distances between the minima, and one in seven Huang–Rhys factors, moved by 10% or more. Searching 26 crossings in all coordinates changed their barriers by about 20% of their mean, and lowered 5 by over 0.1 eV. In a small cell, VASP's HSE06 repeated 172 sums of the two relaxation energies to 0.3% of their mean in the wider gaps, and to 0.5% in the narrower. In one more it ended in another electronic state, and was 55% higher. A barrier that rests on an extended curve is rough. Searching 61 defects again, with three times the random moves, found a lower state at 7 of their 183 stable charges (4%).", "definitions": "Q is the mass-weighted distance along the straight line from the higher charge's minimum (x = 0) to the lower's (x = 1). A charge's relaxation energy is its energy at the other's structure above its own minimum. Its phonon energy is from the cell's curvature along Q about that minimum, and its Huang–Rhys factor counts the phonons in its relaxation. A barrier on the curves is the least classical energy at which the two states meet, with the carrier at its band's edge. Tunnelling or a crossing off the line can make a real activation energy far lower, and a repulsive centre's field adds to it. Marcus's is (released − λ)²/4λ, for the mean relaxation energy λ, where the two are within twofold. A capture is inverted if it releases more than the final charge's relaxation energy. Light's energies are vertical ones, between the level and that band's edge. They're given where they lie in the gap and both charges keep the carrier on the defect, and don't show that it glows. A width is at half height, for a Gaussian. It takes one vibration along the line for all those in the cell, and so is narrower than they would give wherever soft and stiff ones both take part. A cross-section is for direct capture by many phonons alone, into one final structure, and is the coefficient over √(3kT/m), with the density-of-states mass. It leaves out capture through excited or hydrogen-like states, other vibrations, Auger capture and light, so a real one can be far larger. The carrier is taken to be in its band, though many oxides trap holes by themselves. A host's atom between the sites, with an empty site beside it, has sometimes just swung aside by about 1 Å, with its bonds whole. A small v is a vacancy.", "notes_with_values_in_HSE06_unless_they_name_another_method": ["In this host HSE06 traps a hole with no defect, about 0.11 eV from its band's edge. So a defect binds one only by as much as its level is deeper than that.", "Some of these results are doubtful; see the notes after them."], "band_gap_eV": {"HSE06": 5.72, "DD-r²SCAN": 6.58, "HISS": 6.58, "r²SCAN": 4.59}, "level_above_valence_band_eV": {"HSE06": 4.12, "DD-r²SCAN": 4.63, "HISS": 4.76, "r²SCAN": 3.38}, "distance_between_the_minima_u½Å": {"HSE06": 3.44, "DD-r²SCAN": 3.4, "HISS": 3.43, "r²SCAN": 3.34}, "longest_move_of_an_atom_Å": {"HSE06": 0.18, "DD-r²SCAN": 0.17, "HISS": 0.17, "r²SCAN": 0.17}, "part_of_each_relaxation_energy_from_ions_beyond_the_cell_eV": 0.28, "states": [{"charge": 1, "net_spin_μB": 1, "structure_in_HSE06": "A 3-fold site of O is empty.", "relaxation_energy_eV": {"HSE06": 1.08, "DD-r²SCAN": 1.1, "HISS": 1.14, "r²SCAN": 1.0}, "phonon_energy_meV": {"HSE06": 24, "DD-r²SCAN": 25, "HISS": 25, "r²SCAN": 24}, "Huang_Rhys_factor": {"HSE06": 36.0, "DD-r²SCAN": 36.0, "HISS": 37.0, "r²SCAN": 34.0}}, {"charge": 0, "net_spin_μB": 0, "structure_in_HSE06": "A 3-fold site of O is empty.", "relaxation_energy_eV": {"HSE06": 1.0, "DD-r²SCAN": 1.02, "HISS": 1.07, "r²SCAN": 0.92}, "phonon_energy_meV": {"HSE06": 23, "DD-r²SCAN": 23, "HISS": 24, "r²SCAN": 22}, "Huang_Rhys_factor": {"HSE06": 35.0, "DD-r²SCAN": 35.0, "HISS": 36.0, "r²SCAN": 32.0}}], "electron_capture": {"reaction": "v_O(+1) + e⁻ → v_O(0)", "centre": "attractive", "energy_released_eV": {"HSE06": 1.6, "DD-r²SCAN": 1.95, "HISS": 1.82, "r²SCAN": 1.21}, "barrier_on_the_curves_eV": {"r²SCAN": 0.03}, "Marcus's_barrier_eV": {"HSE06": 0.08, "DD-r²SCAN": 0.19, "HISS": 0.11, "r²SCAN": 0.02}, "emitted_light_eV": {"HSE06": 0.6, "DD-r²SCAN": 0.93, "HISS": 0.75, "r²SCAN": 0.28}, "its_width_at_0_K_eV": {"HSE06": 0.46, "DD-r²SCAN": 0.47, "HISS": 0.47}, "absorbed_light_that_frees_the_carrier_eV": {"HSE06": 2.68, "DD-r²SCAN": 3.05, "HISS": 2.96, "r²SCAN": 2.21}, "doubts_on_the_cross_section": "An attractive centre often captures much faster through its hydrogen-like states.", "direct_multiphonon_cross_section_at_300_K_cm²": {"HSE06": 5e-17, "DD-r²SCAN": 1.8e-18, "HISS": 1.5e-17, "r²SCAN": 3.5e-16}, "its_range_among_the_hybrids_in_decades": 1.4, "in_HSE06": {"coupling_eV_per_u½Å": 0.0014, "coupling_taken_at": "v_O(0)", "Sommerfeld_factor_at_300_K": 10.0, "coefficient_at_300_K_cm³_per_s": 4.7e-10, "cross_section_cm²": {"150 K": 5.1e-17, "450 K": 5.7e-17}, "its_activation_energy_near_300_K_eV": 0.01}}, "hole_capture": {"reaction": "v_O(0) + h⁺ → v_O(+1)", "centre": "neutral", "energy_released_eV": {"HSE06": 4.12, "DD-r²SCAN": 4.63, "HISS": 4.76, "r²SCAN": 3.38}, "barrier_on_the_curves_eV": {"DD-r²SCAN": "over 2.5", "HISS": "over 2.5"}, "Marcus's_barrier_eV": {"HSE06": 2.29, "DD-r²SCAN": "over 2.5", "HISS": "over 2.5", "r²SCAN": 1.52}, "emitted_light_eV": {"HSE06": 3.04, "DD-r²SCAN": 3.53, "HISS": 3.62, "r²SCAN": 2.38}, "its_width_at_0_K_eV": {"HSE06": 0.48, "DD-r²SCAN": 0.49, "HISS": 0.5, "r²SCAN": 0.47}, "absorbed_light_that_frees_the_carrier_eV": {"HSE06": 5.12, "DD-r²SCAN": 5.65, "HISS": 5.83, "r²SCAN": 4.3}, "doubts_on_the_cross_section": "In HSE06 the capture releases over three times its relaxation energy, where one vibration gives far too little, and other routes usually take over. The coupling along the line is very weak, as it is where symmetry forbids it, so other vibrations, or a band just past the edge, may carry the capture.", "direct_multiphonon_cross_section_at_300_K_cm²": {"HSE06": "under 1e-24", "DD-r²SCAN": "under 1e-24", "HISS": "under 1e-24", "r²SCAN": "under 1e-24"}, "in_HSE06": {"coupling_eV_per_u½Å": 0.0017, "coupling_taken_at": "v_O(+1)", "Sommerfeld_factor_at_300_K": 1.0}}, "agreement_between_methods": {"the_level_lies": {"in the gap's upper half": "HSE06, DD-r²SCAN, HISS and r²SCAN"}, "the_lower_barrier_on_the_curves_is": {"the electron's": "HSE06, DD-r²SCAN, HISS and r²SCAN"}, "the_electron's_capture_is": {"inverted": "HSE06, DD-r²SCAN, HISS and r²SCAN"}, "the_hole's_capture_is": {"inverted": "HSE06, DD-r²SCAN, HISS and r²SCAN"}, "range_of_λ_among_the_hybrids_as_percent_of_its_mean": 6}, "atoms_in_HSE06": {"orbital_that_takes_the_carrier": "By Löwdin's projections at x = 0.5 and one k-point, which can make like atoms differ, it has 28% on Hf2 (mostly d), 25% on Hf1 (mostly d) and 24% on Hf3 (mostly d), and 2% on the half of the atoms that is furthest from the defect.", "bonds_and_near_distances_that_change_most_Å_from_+1_to_0": ["Hf1–Hf2 4.095 → 3.809", "Hf3–Hf1 3.574 → 3.353", "Hf1–O10 2.114 → 2.320", "Hf3–Hf2 3.433 → 3.282", "O8–Hf2 2.184 → 2.277", "O7–Hf2 2.086 → 2.166", "Hf3–O9 2.079 → 2.152", "Hf4–O1 2.233 → 2.166", "Hf5–O10 2.292 → 2.235"], "shortest_distances_between_a_vacancy's_neighbours_Å": ["Hf–Hf 3.43 → 3.28 (3.31 in the perfect crystal)", "Hf–Hf 3.57 → 3.35 (3.41 in the perfect crystal)", "Hf–Hf 4.09 → 3.81 (3.91 in the perfect crystal)"], "columns": "atom | place at x = 0, in Å from the defect's middle | move to x = 1, in Å | moments at x = 0 and 1, in μB | Bader charges likewise", "nearest_atoms": ["Hf1 | 1.23 1.59 -0.75 | -0.10 -0.12 0.07 | 0.21 0.00 | 2.63 2.33", "Hf2 | -1.81 -1.11 -0.28 | 0.11 0.06 0.01 | 0.28 0.00 | 2.50 2.40", "Hf3 | 0.75 -0.69 1.96 | -0.02 0.05 -0.06 | 0.22 0.00 | 2.54 2.32", "O1 | 2.14 0.48 0.87 | 0.11 0.00 0.04 | 0.04 0.00 | -1.45 -1.43", "O2 | -0.97 -1.70 1.56 | 0.00 -0.01 0.03 | 0.03 0.00 | -1.39 -1.38", "O3 | 0.38 0.77 -2.49 | 0.01 0.04 -0.04 | 0.02 0.00 | -1.38 -1.38", "O4 | -0.52 -2.50 -1.01 | -0.01 -0.04 0.01 | 0.01 0.00 | -1.37 -1.37", "O5 | -0.42 0.85 2.57 | -0.01 0.01 0.04 | 0.02 0.00 | -1.38 -1.37", "O6 | -0.56 2.53 -0.93 | -0.01 0.03 -0.02 | 0.02 0.00 | -1.37 -1.37", "O7 | -3.29 -2.20 0.70 | 0.02 0.02 0.00 | 0.01 0.00 | -1.39 -1.40", "O8 | -2.87 -2.13 -1.90 | 0.01 0.01 -0.01 | 0.01 0.00 | -1.40 -1.41", "O9 | 1.39 -2.12 3.33 | 0.00 0.00 -0.01 | 0.01 0.00 | -1.40 -1.41", "O10 | 2.24 3.04 -1.91 | 0.02 0.03 -0.01 | 0.01 0.00 | -1.40 -1.41", "Hf4 | 2.95 1.96 2.34 | 0.00 -0.01 0.00 | 0.01 0.00 | 2.77 2.77", "Hf5 | 3.41 4.13 -0.27 | -0.03 -0.03 -0.01 | 0.00 0.00 | 2.77 2.77"]}, "curves_in_HSE06": {"columns": "x | Q in u½Å | the cell's energy in eV above its own minimum, of v_O(+1) | of v_O(0). Brackets mark a point that the curve leaves out, as one charge's electrons are changing their state there or before it, and a dash one that wasn't obtained.", "points": ["-1.65 | -5.67 | 2.619 | –", "-1.24 | -4.27 | 1.419 | (3.311)", "-0.83 | -2.87 | 0.614 | 2.330", "-0.42 | -1.43 | 0.147 | 1.418", "0.00 | 0.00 | 0.000 | 0.717", "0.25 | 0.86 | 0.051 | 0.406", "0.50 | 1.72 | 0.202 | 0.182", "0.75 | 2.58 | 0.450 | 0.046", "1.00 | 3.44 | 0.793 | 0.000", "1.44 | 4.94 | 1.620 | 0.145", "1.89 | 6.49 | 2.774 | 0.609", "2.33 | 8.02 | 4.231 | 1.411", "2.79 | 9.60 | 6.051 | 2.613"]}, "host_crystal": {"primitive_cell_Å": ["5.1136 0.0000 -0.0068", "0.0000 5.1816 0.0000", "-0.8647 0.0000 5.2237"], "supercell_matrix": [[-1, 2, -1], [1, 2, 1], [2, -1, -1]], "nearest_image_Å": 12.4, "means_over_directions_in_r²SCAN": {"optical_permittivity": 4.55, "static_permittivity": 17.6, "mean_longitudinal_optical_phonon_meV": 83}, "masses_of_one_band_and_valley_in_HSE06": {"electron": {"density_of_states": 1.6, "harmonic_mean": 1.3}, "hole": {"density_of_states": 3.1, "harmonic_mean": 2.7}}}, "notes_on_the_results": {"notes_with_values_in_HSE06_unless_they_name_another_method": ["This v_O(0) lies 0.09 eV above the lowest that was found at that charge, which lies on site 1 of O's 2 kinds (4 Hf at a mean 2.20 Å in the crystal). The level between the two charges' lowest states, which needs a change of site, is at 4.03 eV from the valence band's edge."]}, "run_times": ["HSE06 relaxation and search for lower electronic states in our DFT code, 4 runs (143 atoms): 29 to 36 s each on one H200.", "HSE06 in our DFT code: both charges' relaxations, the points of both curves, and the searches for lower electronic states (143 atoms): 219 s on one H200.", "HSE06 relaxation of the perfect supercell, and band edges in the primitive cell, in our DFT code (144 atoms): 19 s on one H200.", "HSE06 electron–phonon couplings with the band edges in our DFT code (143 atoms): 149 s on one H200.", "DD-r²SCAN in our DFT code: both charges' relaxations, the points of both curves, and the searches for lower electronic states (143 atoms): 256 s on one H200.", "DD-r²SCAN relaxation of the perfect supercell, and band edges in the primitive cell, in our DFT code (144 atoms): 17 s on one H200.", "HISS in our DFT code: both charges' relaxations, the points of both curves, and the searches for lower electronic states (143 atoms): 262 s on one H100.", "HISS relaxation of the perfect supercell, and band edges in the primitive cell, in our DFT code (144 atoms): 49 s on one H200.", "r²SCAN in our DFT code: both charges' relaxations, the points of both curves, and the searches for lower electronic states (143 atoms): 757 s on 32 vCPUs (AMD EPYC).", "r²SCAN relaxation of the perfect supercell, and band edges in the primitive cell, in our DFT code (144 atoms): 20 s on 32 vCPUs (AMD EPYC)."]}